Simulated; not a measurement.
{"formula": "Cs2WBr2F4", "space_group": "I4/mmm", "property": "refractive index and optical absorption", "method": {"name": "r²SCAN+U+rVV10 by independent particles, moved to HSE06's gap, without excitons, local fields, phonons or spin–orbit coupling", "program": "dft", "known_error": "We have no test on magnets, and in our tests on 54 other crystals with direct gaps over 1.2 eV, it missed the refractive index measured below the gap by 3% on average."}, "notes": ["In a magnet one shift for all transitions is crude, and those within an ion's own shell, which colour many such crystals, are missing. If p, d or f levels of W form a band edge, spin–orbit coupling mixes them, which can brighten a weak or forbidden transition, though not one that parity forbids.", "Spin–orbit coupling, which is left out, may change the gap and this spectrum.", "The onsets share the error of HSE06's gap. In our one test on a magnet of a 4d or 5d metal HSE06's gap was about 2 eV wider than the measured one, and in 44 magnetic insulators of 3d metals it missed by 0.7 eV on average.", "The remaining notes are on the crystal's structure and ground state.", "The magnetic orders were compared without spin–orbit coupling, which is strong on W, and can change which is lowest.", "r²SCAN+U+rVV10 can choose the wrong magnetic order, or give one to a crystal that really has none."], "caution": "The crystal's structure or ground state is in some doubt; see the notes after the results.", "values": {"refractive_index_at_long_wavelengths": 1.75, "electronic_permittivity": 3.05, "refractive_index_at_589_nm": 1.78, "refractive_index_at_589_nm_by_polarisation": {"across c": 1.72, "along c": 1.9}, "birefringence_at_long_wavelengths": 0.158, "birefringence_at_589_nm": 0.187, "abbe_number": null, "onset_of_direct_absorption_at_1_per_μm_eV": 3.88, "onset_above_band_gap_eV": 1.41, "onset_of_direct_absorption_at_10_per_μm_eV": 5.23, "direct_absorption_at_589_nm_per_μm": 0, "efficiency_of_an_ideal_solar_cell_0.5_μm_thick_by_direct_absorption_percent": 0.1}, "structure": {"cell": {"a": 7.135, "c": 8.743}, "sites": [["Cs", "4d", 0, 0.5, 0.25], ["W", "2a", 0, 0, 0], ["Br", "4e", 0, 0, 0.2956], ["F", "8h", 0.1935, 0.1935, 0]], "relaxed_in": "r²SCAN+U+rVV10 (U = 3 eV on W)", "starting_structure": "a calculated one from the Alexandria database"}, "ground_state": {"method": "r²SCAN+U+rVV10", "program": "dft", "energy_above_hull_meV_per_atom": 0, "magnetic_order": "antiferromagnetic"}, "notes_on_the_results": {"notes": ["Every transition is moved down by 0.17 eV, which makes the least direct gap 2.47 eV, as in HSE06. That is also its band gap.", "The transition across r²SCAN+U+rVV10's least direct gap is forbidden or nearly so: its Kane energy 2|p|²/m is under 0.01 eV. The first transition at that point whose mean Kane energy is 1 eV or more lies 2.73 eV higher.", "Direct absorption that is under 1 per μm, but can still matter in a thick piece, begins at the least direct gap of 2.47 eV.", "Up to 9 eV, the mean ε₂, smoothed by 0.1 eV, has 6 peaks, of which the lowest in energy and the most prominent are 0.12 at 4.0 eV, 3.0 at 5.4 eV, 2.7 at 6.0 eV and 2.6 at 6.7 eV.", "The mean index rises by 0.0265 from 656 to 486 nm, for an Abbe number of 29.5, which doesn't count, since the crystal absorbs at or near those wavelengths.", "Sunlight (AM1.5G) offers 6.5 mA/cm² above the band gap of 2.47 eV, of which a film 500 nm thick on a mirror, with no reflection at its front, absorbs 0.1. With only the radiative loss of a perfect absorber with that gap, a film's efficiency would be 0.1%.", "The remaining notes are on the crystal's structure and ground state.", "The gap in r²SCAN+U+rVV10 may be too narrow, but a U on Mo or W can also open a gap in a crystal that is really a metal."]}, "run_times": {"this_property": ["HSE06 single point with band energies (18 atoms, 3×3×3 k-mesh, bands at 6 k-points, spin-polarised): 91 s on 16 vCPUs (Intel Xeon).", "HSE06 single point with band energies (18 atoms, 3×3×3 k-mesh, bands at 6 k-points, spin-polarised): 39 s on 32 vCPUs (Intel Xeon).", "PBEsol+U single point, 2 runs (18 atoms, 8 k-points, spin-polarised): 9 to 12 s each on 4 vCPUs (Intel Xeon).", "PBEsol+U search for the lowest filling of the orbitals (18 atoms, 8 k-points, spin-polarised, light settings): 53 s on 4 vCPUs (Intel Xeon).", "r²SCAN+U+rVV10 single point with independent-particle optics (18 atoms, 96 k-points, 48-point k-mesh for the optics, 166 bands, k·p interpolation between the k-points, spin-polarised): 28 s on 16 vCPUs (AMD EPYC).", "r²SCAN+U+rVV10 single point with independent-particle optics (18 atoms, 96 k-points, 1 k-point for the optics, 46 empty bands, spin-polarised): 16 s on 16 vCPUs (AMD EPYC).", "Together these used 62 vCPU-minutes."]}}